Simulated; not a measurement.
{"formula": "LiI", "space_group": "Fm-3m", "property": "relaxed structure and ground state", "method": {"name": "r²SCAN+D4", "program": "dft", "in_general": "The crystal is relaxed with density functional theory in a plane-wave PAW code, using r²SCAN+D4, with spin. That is r²SCAN, a meta-GGA functional, with the D4 correction for dispersion forces. DFT starts from a learned potential's guess (PET-MAD or PET-OMat) where that lies near the starting structure, and from the starting structure too where the guess goes far. A few collinear magnetic orders are tried wherever a moment survives, and the relaxation keeps the starting symmetry unless such an order lowers it. All this is at 0 K, for perfectly ordered crystals, without zero-point energy, spin–orbit coupling or a Hubbard U. D4 adds an attraction between pairs of atoms, whose strength goes by their elements, their numbers of neighbours and their estimated charges, and a term for triples. For many elements the pairs' strength can change abruptly with the number of neighbours, which put steps of up to 40 meV per atom in the energies of their measured crystals as we scaled the cells. Such steps turned up with Be, Na, Mg, K, Ca, Cr, Mn, Fe, Co, Ni, Rb, Sr, Tc, Ru, Pd, In, Sn, Cs, Ba, Eu, Re, Os, Tl and Pb, though seldom with some of them. Smaller ones, of up to about 7 meV per atom, also turned up with some of the other elements, most often Mo and W.", "caveats": ["Spin–orbit coupling, which is left out, may narrow this gap. In our tests on 207 iodides, pooled over methods from PBE and r²SCAN to hybrids and G₀W₀, it took 0.2 eV off the gap in the median, and up to 0.5."]}, "values": {"volume_Å3_per_atom": 26.8, "density_g_per_cm3": 4.15, "formation_energy_eV_per_atom": -1.372, "band_gap_eV": 5.01, "least_direct_gap_eV": 5.21, "magnetic_order": "none"}, "structure": {"cell": {"a": 5.985}, "sites": [["Li", "4a", 0, 0, 0], ["I", "4b", 0.5, 0.5, 0.5]], "relaxed_in": "r²SCAN+D4", "starting_structure": "a measured one from the Crystallography Open Database", "before_relaxation": {"space_group": "Fm-3m", "cell": {"a": 6}, "sites": [["Li", "4a", 0, 0, 0], ["I", "4b", 0.5, 0.5, 0.5]]}}, "measured": ["Measured at an unlisted temperature: a = 6.000 Å (Wyckoff, Crystal Structures, volume 1, 1963; COD 9008669). The relaxed volume is 0.8% smaller."], "notes_on_the_results": {"notes": ["Relaxed LiI: space group Fm-3m, 2 atoms in the primitive cell, 26.80 Å³ per atom, 4.15 g/cm³", "Neighbours: Li has 6 I at 2.99 Å [LiI₆ octahedron]. I has 6 Li at 2.99 Å.", "Formation energy: −1.372 eV per atom, from bcc Li (space group Im-3m) and solid I₂ (space group Cmce).", "Magnetism: no moments survive from a start with parallel spins.", "Band gap (r²SCAN+D4): 5.01 eV, indirect, from a point near k = (0.17, 0.17, 0) to X. The least direct gap is 5.21 eV, at Γ. Spin–orbit coupling, which is left out, may narrow this gap. In our tests on 207 iodides, pooled over methods from PBE and r²SCAN to hybrids and G₀W₀, it took 0.2 eV off the gap in the median, and up to 0.5. Here k is in the reciprocal axes of the conventional cell."]}, "run_times": {"this_calculation": ["r²SCAN+D4 single point, 2 runs (2 atoms): 4 s (6×6×6 k-mesh, spin-polarised) and 4 s (9×9×9 k-mesh) on 4 vCPUs (Intel Xeon).", "r²SCAN+D4 relaxation (2 atoms, 6×6×6 k-mesh, 3 steps): 4 s on 4 vCPUs (Intel Xeon).", "r²SCAN+D4 single point with band energies, 2 runs (2 atoms, 6×6×6 k-mesh): 2 s (bands at 47 k-points) and 2 s (bands at 15 k-points) on 4 vCPUs (Intel Xeon).", "Together these used 64 vCPU-seconds."]}}